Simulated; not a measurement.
{"formula": "Sc6Mn2Sb", "space_group": "Immm", "property": "magnetic ground state among collinear orders", "method": {"name": "r²SCAN", "program": "dft", "known_error": "On metals of V to Ni other than oxides and halides in our tests, it told rightly whether a magnet has a net moment or is an antiferromagnet in 82 of 96, made strong magnets' net moments 14% too large on average, and gave moments to 13 of 22 that have no magnetic order. Its competing phases and elements may have used any of our builds. Put on one zero, their energies agreed within 0.13 meV per atom in nine of ten, but about one magnetic run in fifty ended in another state."}, "notes": ["The moments are spins alone, and a site's is that within a sphere whose radius is about 0.4 of its atom's shortest bond.", "A label such as Sc1 counts that element's sites, in the structure's order.", "The values with spin–orbit coupling rest on a further run, with no atom moved and the spins started along c. All the others leave it out.", "Plain r²SCAN's moments in the antiferromagnetic metals that we tested were about right where the measured ones are large, but 1 to 2 μB too high where those are about 2 μB or less. Plain r²SCAN also gives moments, small or large, to many metals that have no magnetic order."], "caution": "Some of these results are doubtful; see the notes after them.", "structure": {"cell": {"a": 8.931, "b": 9.295, "c": 9.427}, "sites": [["Sc", "8l", 0, 0.2136, 0.188], ["Sc", "8m", 0.2809, 0, 0.2426], ["Sc", "8n", 0.3109, 0.2774, 0], ["Mn", "4e", 0.1304, 0, 0], ["Mn", "4i", 0, 0, 0.3799], ["Sb", "2b", 0, 0.5, 0.5], ["Sb", "2d", 0.5, 0, 0.5]], "relaxed_in": "r²SCAN", "starting_structure": "a calculated one from the Alexandria database"}, "values": {"magnetic_order": "antiferromagnetic", "kind_of_order_is_decided_in_this_method": true, "net_moment_μB_per_formula_unit": 0.0, "site_moments_μB": {"Sc1": [0.23, -0.23], "Sc2": [0.29, -0.29, 0.1, -0.1], "Sc3": [0.14, -0.14], "Mn1": [3.14, -3.14], "Mn2": [2.93, -2.93]}, "with_spin_orbit": {"sizes_of_spin_moments_μB": {"Sc": {"from": 0.11, "to": 0.29}, "Mn": {"from": 2.93, "to": 3.14}}}, "without_it_on_the_same_k_points": {"sizes_of_spin_moments_μB": {"Sc": {"from": 0.11, "to": 0.29}, "Mn": {"from": 2.93, "to": 3.14}}}, "list_of_orders": [{"order": "the ground state's order (spins opposed in all of the Mn2–Mn2 pairs at 2.26 Å, all of the Mn1–Mn1 pairs at 2.33 Å, half of the Mn1–Mn2 pairs at 5.81 Å, all of the Mn1–Mn1 pairs at 6.60 Å and all of the Mn2–Mn2 pairs at 6.90 Å)", "energy_meV_per_magnetic_atom": -124}, {"order": "spins opposed in all of the Mn2–Mn2 pairs at 2.26 Å, all of the Mn1–Mn1 pairs at 2.33 Å, half of the Mn1–Mn2 pairs at 5.81 Å, all of the Mn1–Mn1 pairs at 6.60 Å and none of the Mn2–Mn2 pairs at 6.90 Å", "energy_meV_per_magnetic_atom": -93}, {"order": "spins opposed in all of the Mn2–Mn2 pairs at 2.26 Å, all of the Mn1–Mn1 pairs at 2.33 Å, half of the Mn1–Mn2 pairs at 5.81 Å, none of the Mn1–Mn1 pairs at 6.60 Å and half of the Mn2–Mn2 pairs at 6.90 Å", "energy_meV_per_magnetic_atom": -87}, {"order": "parallel spins", "energy_meV_per_magnetic_atom": 0}]}, "ground_state": {"method": "r²SCAN", "program": "dft", "energy_above_hull_meV_per_atom": 92}, "notes_on_the_results": {"notes": ["By their coarse meshes of k-points, the list's energies can be several meV off.", "Spins are opposed in all of the Mn2–Mn2 pairs at 2.26 Å and in all of the Mn1–Mn1 pairs at 2.33 Å. The spins form alternating (101) layers, 1.7 Å apart.", "This is the lowest state found from 27 collinear starts. The list's distances and energies, per Mn, are from rougher runs with fewer k-points, on one structure close to the final one. With the two compared states relaxed and with the full k-points, this state lies 53 meV per Mn below parallel spins. The list leaves out further states, from −68 up.", "In its magnetic order, a distortion shifts atoms by up to 0.04 Å, which is averaged out in the structure that is given."]}}